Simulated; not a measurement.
{"formula": "K2NaInAs2", "space_group": "Ibam", "property": "dielectric response", "method": {"name": "r²SCAN perturbation theory for the field, and r²SCAN+rVV10 finite displacements for the vibrations, at 0 K", "program": "dft", "known_error": "In our tests against measurements, in r²SCAN, electronic permittivities of main-group and closed-shell compounds were typically 4% too high (65 crystals), and static ones under 20 were 4% off (85, mostly measured at room temperature)."}, "notes": ["In our tests on crystals that have gaps under 1.5 eV and no Pb or Bi, the electronic permittivity was up to 40% off.", "The indices and the reflectance, at normal incidence, hold well below the gap and above the vibrations, and the polarisability is by Clausius and Mossotti's relation. A single permittivity is a mean over directions, and the single index and the reflectance follow from the mean electronic permittivity. The principal indices are listed lowest first, and the birefringence is their spread.", "Tensors have x along a and y in the plane of a and b, and a Born tensor is that of the atom at its site's listed position, with a row for each direction of the field.", "The listed frequencies are harmonic, at Γ and transverse, with each degenerate set given once. Stability away from Γ wasn't calculated.", "The remaining notes are on the crystal's structure and ground state.", "A real form can lie above another if it is made at high pressure or temperature. DFT can also misrank two forms, as r²SCAN puts rutile above anatase, and hcp Co above bcc.", "The gap in r²SCAN+rVV10 is typically 20 to 30% too narrow, by our tests."], "caution": "Some of these results are doubtful; see the notes after them.", "structure": {"cell": {"a": 6.72, "b": 15.215, "c": 6.738}, "sites": [["K", "8j", 0.2385, 0.175, 0], ["Na", "4a", 0, 0, 0.25], ["In", "4b", 0.5, 0, 0.25], ["As", "8j", 0.2192, 0.398, 0]], "relaxed_in": "r²SCAN+rVV10", "starting_structure": "a measured one from the Crystallography Open Database"}, "values": {"static_permittivity": 11.7, "electronic_permittivity": 6.56, "ionic_permittivity": 5.18, "refractive_index": 2.56, "principal_refractive_indices": [2.36, 2.517, 2.787], "birefringence": 0.428, "reflectance_below_the_gap": 0.192, "electronic_polarisability_Å3_per_formula_unit": 26.7, "static_permittivity_tensor": [[10.5, 0, 0], [0, 9.04, 0], [0, 0, 15.6]], "electronic_permittivity_tensor": [[6.33, 0, 0], [0, 5.57, 0], [0, 0, 7.77]], "born_charges_e": [{"site": "K", "mean": 1.14, "tensor": [[1.0, -0.25, 0], [-0.05, 1.34, 0], [0, 0, 1.07]]}, {"site": "Na", "mean": 0.79, "tensor": [[1.31, 0, 0], [0, 0.23, 0], [0, 0, 0.83]]}, {"site": "In", "mean": 2.07, "tensor": [[1.57, 0, 0], [0, 1.07, 0], [0, 0, 3.58]]}, {"site": "As", "mean": -2.57, "tensor": [[-2.45, 0.64, 0], [0.5, -1.99, 0], [0, 0, -3.28]]}], "infrared_active_frequencies_cm-1": [75, 80, 88, 105, 109, 124, 130, 133, 162, 170, 175, 205, 215], "permittivity_that_each_adds": [0.18, 0.82, 0.06, 0.38, 0.29, 0.56, 0.66, 0.0, 1.24, 0.78, 0.06, 0.09, 0.06], "other_optical_frequencies_cm-1": [73, 76, 77, 84, 86, 90, 94, 110, 110, 123, 130, 133, 139, 144, 153, 168, 173, 192, 202, 212], "highest_polar_longitudinal_frequency_cm-1": 223}, "ground_state": {"method": "r²SCAN+rVV10", "program": "dft", "energy_above_hull_meV_per_atom": 9, "magnetic_order": "none"}, "notes_on_the_results": {"notes": ["The least direct gap is only 1.18 eV in r²SCAN+rVV10, whose gaps are usually too narrow, so the electronic permittivity and the figures that grow with it may be too large. In our tests r²SCAN's ε∞ was 7% above measurement in GaAs, but 29% in Cu₂O, whose band edge has d states.", "Of the 5.18 that the ions add to the mean permittivity, 1.24 comes from the vibration at 162 cm⁻¹ (kinetic energy 46% Na, 38% As and 16% In), 0.82 from that at 80 cm⁻¹ (77% K and 14% In) and 0.78 from that at 170 cm⁻¹ (57% As, 32% In and 11% Na). The lowest vibration that adds 0.1 or more is at 75 cm⁻¹ (57% K, 26% As and 16% In), and adds 0.18. The polar vibrations' mean frequency, weighted by what each adds and taken over inverse squares, is 117 cm⁻¹.", "The lowest optical vibration's kinetic energy is 53% In, 24% As and 17% K, and the highest one's 78% Na and 14% In.", "The structure's symmetry forbids piezoelectricity.", "The remaining notes are on the crystal's structure and ground state.", "The crystal lies 9 meV per atom above another structure of this formula, one built by analogy with a form of K₂LiInAs₂, in space group Cmce."]}, "run_times": {"this_property": ["r²SCAN+rVV10 finite-difference Γ-point phonons with their ground state (12 atoms, 64 k-points): 78 s on 16 vCPUs (AMD EPYC).", "r²SCAN DFPT permittivity and Born charges with their ground state (12 atoms, 64 k-points, 432-point k-mesh for the density and further k-points of its own for the field's response): 2.0 min on 16 vCPUs (AMD EPYC).", "Together these used 53 vCPU-minutes."]}}